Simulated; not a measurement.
{"film": "amorphous In–Ga–Zn oxide (In:Ga:Zn = 1:1:2)", "defect": "one added H", "method": "Plane-wave PAW DFT in VASP 6.6.1, with the potentials In_d, Ga_d_GW, Zn, O and H, at 450 eV, in a periodic amorphous cell of about 72 metal atoms, made self-consistent at the one k-point (¼, ¼, ¼). Each run begins with a rough one in PBEsol, which in a charged cell gives a BRMIX warning, as it starts from neutral atoms. Every run is a single point at a structure that r²SCAN relaxed in our DFT code, in a cell that a learned potential had quenched. A defect's structure is a minimum from a search about one site. It needn't be the lowest there, nor its charge the stable one. The cell has one defect for about 100 O, and a uniform background cancels any charge. Its O are matched to the perfect film's by the least movement, which also names any vacant site, and a distance from the defect is from the nearest of that site and its H. r²SCAN and LAK are meta-GGAs, and HSE06 is a screened hybrid. A shift is a core electron's binding energy, as XPS sees it, less its element's mean in the perfect cell. An initial-state shift has no hole, and is that of the depth of r²SCAN's 1s level, for the metals too. A shift with the hole comes from the cost in total energy of taking an electron from one atom's O 1s, In 3d, Ga 2p or Zn 2p shell and out of the cell, while the valence electrons relax, without spin, and the atoms and the other core electrons are held. That cost less the 1s level's depth is set against its mean over eight O, or two atoms of that metal, drawn at random from the perfect cell, and the difference is added to the initial-state shift. A defect's cell is aligned with the perfect one on the levels of the half of the atoms that lie furthest from the defect. The atoms described are any hydroxyl's O, the nearest metal to any H on metal and, where electrons are trapped, the nearby metal or pair of metals whose spheres gain most s electrons in r²SCAN. Beside an H, those must also match the metals that hold the electrons in our DFT code. If that leaves no O or no metal, the most changed one is added, which is that within 4 Å whose 1s level the defect moves most, up or down. In, Ga and Zn count as bonded to O within 2.65, 2.35 and 2.5 Å, and to H within 2.45, 2.2 and 2.25, and H to O within 1.3.", "film's_making": "The film is modelled by 8 cubic, periodic and stoichiometric cells of 162 atoms, with no surface and no hydrogen of their own. A learned potential cooled each from a melt, at 30 K/ps from 1,900 to 700 K, at no pressure. Most compositions were cooled more slowly, but those like this one then tend to crystallise. r²SCAN relaxed the cells to zero pressure, though a cube keeps a shear stress of about 1 GPa, and aged them: it put a vacancy (neutral, and +2) or a proton at each O, or a hydride beside each metal atom, relaxed, undid that and relaxed again, and kept any form that was over 0.04 eV lower with no O–O or metal–metal bond. A wider search can still find lower ones. A sputtered or ALD film isn't made so, and its structure may differ.", "known_errors": "An initial-state shift can have the wrong sign beside a defect: in our first 450 or so defects, r²SCAN's hole added 0.4 to 1.0 eV at a hydroxyl, and took 0.3 to 1.0 eV from a metal with trapped electrons, 0.2 ± 0.1 from a hydride's metal and 0.1 ± 0.2 from an O beside a vacancy. Beside a charged defect that was alone, with no free carriers, the shifts would be roughly 0.2 eV higher for each positive charge and lower for each negative one, which can be 100% of them, and that isn't added. The few drawn atoms leave the zero of the shifts with a hole unsure by about 0.04 eV, or 8% of a shift of 0.5 eV. In five defects' cells, a cutoff of 600 eV or four k-points moved r²SCAN's shifts by at most 0.01 eV, or 2% of their mean size. Between gases, such shifts were within about 5% of those of PySCF with all electrons, though each metal had only two or three gases. No larger cell was tried, and no second code has repeated a film.", "lab_check": "Against hydroxyls' measured O 1s shifts in eight crystalline hydroxides and oxyhydroxides, r²SCAN's were 14% (0.16 eV) off on average, mostly too small, which passes our bar of 25%. LAK's and HSE06's were 12% off. In amorphous InGaZnO₄, ZnGa₂O₄ and ZnAl₂O₄, seven separations of O 1s from a metal's line, less the same in that metal's own oxide, were 92% (0.23 eV) off in r²SCAN, which misses that bar, though the sources themselves scatter by 0.1 to 0.3 eV. The shifts of metal–metal bonds in GaSe and InSe had the right sign and were 33% too small, but are too few for a test. No shift at a vacancy or a hydride was checked.", "series": "XPS shifts: added H atoms in amorphous In–Ga–Zn oxide (In:Ga:Zn = 1:1:2)", "cell": {"name": "cell 6, site 122", "atoms_with_no_defect": "In18 Ga18 Zn36 O90", "side_Å": 12.8, "film's_density_g/cm³": 5.67}, "charge": "−1", "hydrogen_is": "a hydroxyl", "atoms_within_4_Å_of_the_defect_or_described_below,_by_their_numbers_in_this_cell,_xyz_in_Å": "H 162: 0.00 0.00 0.00; O 75: 0.51 -0.59 0.57; Zn 46: 2.32 -0.06 0.88; Zn 37: -0.74 -1.60 1.85; O 147: 0.59 0.61 -2.47; O 122: -1.98 0.10 2.05; Ga 26: -0.34 -0.99 -2.69; O 157: -2.04 -0.60 -2.15; O 98: -1.06 2.80 -1.01; O 96: -1.56 -2.75 0.45; O 151: 0.49 -2.47 -1.99; In 12: -3.02 -1.56 -0.49; Ga 19: -0.14 2.32 -2.55; O 110: 3.27 -1.08 -0.63; Zn 39: 2.17 -2.55 -1.08; In 8: -0.86 1.52 3.25; O 112: 3.44 1.43 0.14; Zn 70: -0.30 -3.69 -0.65; O 74: 2.70 -1.21 2.36; Zn 40: -0.19 3.76 0.38; Zn 51: -3.51 1.10 1.28; In 3: 1.30 -0.30 3.72", "about_this_form": ["Its H is bonded as at charge +1, and metals nearby trap the two further electrons. Except in Ga-rich films with no In, such forms nearly always lie over their site's form at +1 in HSE06, even with the Fermi level at the conduction edge."], "atoms": [{"line": "O 1s of atom 75", "is": "a hydroxyl's O", "neighbours_(and_how_many_O_each_metal_has)": "Zn at 1.91 Å (4 O), Zn at 2.05 Å (5 O); H at 0.966 Å", "from_the_defect_Å": 0.97, "in_the_perfect_film": "Zn at 1.95 Å (4 O), Zn at 2.02 Å (4 O), In at 2.18 Å (6 O), In at 2.21 Å (6 O)", "moved_from_there_Å": 1.57, "initial-state_shift_in_r²SCAN_eV": 0.55, "of_which_the_change_from_the_perfect_film_eV": 0.06, "shift_with_the_hole_eV": {"r²SCAN": 1.36, "LAK": 1.5, "HSE06": 1.37}}, {"line": "In 3d of atom 3", "is": "a metal with a share of the trapped electrons", "neighbours": "O at 2.15, 2.16 and 2.24 Å; nearest metal In at 2.87 Å", "from_the_defect_Å": 3.95, "in_the_perfect_film": "O at 2.13, 2.16, 2.18, 2.27, 2.28 and 2.28 Å; nearest metal Zn at 2.96 Å", "moved_from_there_Å": 0.52, "s_electrons_gained_in_r²SCAN": 0.23, "initial-state_shift_in_r²SCAN_eV": 0.32, "of_which_the_change_from_the_perfect_film_eV": 0.03, "shift_with_the_hole_eV": {"r²SCAN": -0.29, "LAK": -0.3, "HSE06": -0.34}}], "other_atoms_within_4_Å": {"columns": "the atom (and its neighbours), its distance from the defect in Å, its initial-state shift in r²SCAN, and the change in that from the perfect film, in eV", "rows": ["Zn 46 (4 O) 2.48 0.69 -0.18", "Zn 37 (5 O, was 4 O) 2.55 0.26 -0.37", "O 147 (Ga2Zn) 2.62 -0.17 0.07", "O 122 (In2Zn2) 2.85 0.06 -0.05", "Ga 26 (4 O) 2.89 -0.19 0.09", "O 157 (In2Ga) 3.02 0.14 -0.08", "O 98 (GaZn2) 3.16 -0.42 0.08", "O 96 (InZn3) 3.20 0.14 -0.20", "O 151 (InGaZn2) 3.21 -0.08 0.04", "In 12 (5 O) 3.43 -0.04 -0.03", "Ga 19 (4 O) 3.45 -0.26 0.10", "O 110 (Ga2Zn2) 3.50 1.14 -0.10", "Zn 39 (4 O) 3.52 0.08 -0.01", "In 8 (5 O, was 6 O) 3.69 -0.03 -0.15", "O 112 (Ga2Zn2) 3.73 1.40 0.04", "Zn 70 (4 O) 3.75 -0.16 -0.04", "O 74 (In2Zn2) 3.78 0.34 0.25", "Zn 40 (4 O) 3.79 -0.42 0.10", "Zn 51 (4 O) 3.90 -0.08 0.10"]}, "initial-state_shifts_in_r²SCAN_of_the_cell's_89_O_other_than_a_hydroxyl's": {"mean_change_from_the_perfect_film_of_the_9_within_4_Å_eV": 0.01, "greatest_eV": {"here": 1.4, "at_the_same_sites_in_the_perfect_film": 1.36}, "number_over_+0.8_eV": {"here": 3, "at_the_same_sites_in_the_perfect_film": 3}}, "rough_addition_to_the_shifts_beside_the_defect_if_it_were_alone,_with_no_background_or_free_carriers,_as_a_point_charge_in_the_film's_calculated_static_permittivity_eV": -0.23, "mean_seconds_for_one_hole_on_16_vCPUs,_with_the_last_two_starting_from_r²SCAN's_orbitals": {"the start in PBEsol": 236, "r²SCAN": 391, "LAK": 521, "HSE06": 2826}, "run_times": ["r²SCAN ground state, with core levels and field gradients, in VASP, 2 runs (162 to 163 atoms): 575 to 721 s each on 16 vCPUs (AMD EPYC).", "single points with a core hole in r²SCAN, then LAK, then HSE06, in VASP, 2 runs (163 atoms): 3,964 to 3,988 s each on 16 vCPUs (AMD EPYC, Intel Xeon).", "LAK ground state, with core levels and field gradients, in VASP (163 atoms): 947 s on 16 vCPUs (AMD EPYC).", "HSE06 ground state, with core levels and field gradients, in VASP (163 atoms): 3,875 s on 16 vCPUs (AMD EPYC)."]}